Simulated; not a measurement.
{"material": "Pn-3m SiC₂N₄(100), distorted by relaxation, on Im-3m Fe(100)", "what": "A dielectric film's permittivity, and the inverse capacitance of its ideal interface, calculated in r²SCAN+rVV10", "check_against_measurements": "The interface capacitance from this method failed its check against measurements, so it is only an ideal, abrupt interface's and shouldn't be taken for a real device's. On six measured capacitors it did worse than guessing, being about 60 m²/F too low for two of amorphous Al₂O₃, for which sapphire stood in, and from 7 too low to 9 too high for the others. The permittivities were far better than guessing, but also missed the bars that were set beforehand: the static one through a few crystals with soft modes, and the electronic one narrowly.", "cell": {"method": "Both lattices are from r²SCAN+rVV10 in VASP, and the electrode is strained to fit the film. This is the pair's smallest fit, whose faces needn't be those that would grow. The learned potential PET-MAD, with D3's dispersion, relaxed 32 placings and chose the endings and how the two lie. The potential has no spin, so it held the electrode rigid, with stand-ins for any Fe or Co. r²SCAN+rVV10 in our DFT code then relaxed the stack to 0.01 eV/Å, within any symmetry that it nearly had, and with the electrode's last 3 Å held where that potential left it. In DFT the electrode started as a ferromagnet. It wasn't searched for unstable modes, and nothing tests whether the two would react.", "film": {"bulk_lattice_lengths_A": [6.639, 6.639, 6.639], "atoms": 56, "thickness_between_outer_atoms_A": 21.5, "plane_at_the_interface_before_relaxing": "1 N"}, "electrode": {"bulk_lattice_lengths_A": [2.855, 2.855, 2.855], "atoms": 35, "thickness_between_outer_atoms_A": 8.3, "plane_at_the_interface_before_relaxing": "5 Fe", "strain_in_the_plane": "+4.0% and +4.0%"}, "shortest_distance_across": "1.90 Å, from the electrode's Fe to the film's N"}, "warnings": ["Some of these results are doubtful; see the notes after them."], "definitions": "The permittivity is along the film's normal. For a film of thickness t, 1/C per area is t/(ε ε₀) plus this one interface's inverse capacitance, and a capacitor's other interface adds its own. t counts from where the film would begin if all its atoms had the density of its middle, and each Å by which that plane is moved into the film adds 11.29/ε m²/F. A negative value only means that the film acts thinner than t. The added oxide thickness is the same quantity in Å of SiO₂. The electrode's imperfect screening is included. A small part of that, the Fermi level's rise within its bands, was worked out from its levels outside the program. Here t counts from 0.37 Å above the electrode's highest atom. Our DFT code's own output counts t from the input's dielectric_boundary, midway between the two sides, and lacks that small part, so it prints another value.", "with_relaxed_ions": {"method": "r²SCAN+rVV10, with electrons drawn in by a charged sheet over the film. The ions relax in its field, at 0 K, with the film free along its normal and in shear but clamped in its plane. Constant forces cancel those that the first relaxation left.", "program": "our DFT code", "no_value": "The gate changed the filling of the film's own levels by more than our limit, which is 2% of the added carriers. That says nothing of a real stack's leakage, since this functional's gaps are too narrow and the levels may belong to the film's cut faces."}, "with_frozen_ions": {"method": "r²SCAN+rVV10, on 4×4 k-points with 0.15 eV of Gaussian smearing. A charged sheet over the film draws in 3×10¹² electrons per cm², and the values come from a straight line through the potential's change in the film. The ions are frozen.", "program": "Our DFT code (PAW, 500 eV)", "known_error": "The permittivity was 5% too high on average, against 36 measured crystals. This inverse capacitance wasn't compared with measurements. A k-mesh twice as fine moved it by up to 0.3 m²/F on ten electrodes. VASP repeated it within 0.5 on five of the six stacks that had a value in both codes.", "warnings": ["Some of these results are doubtful; see the notes after them."], "why_null": "The inverse capacitance's own estimated error is 1.1 m²/F.", "moment_of_the_cell_bohr_magnetons": 97.7, "errors_from_the_lines_bend_and_any_leak_alone": {"permittivity": 0.05, "inverse_capacitance_m2_per_F": 1.0}, "electronic_permittivity": 2.37, "inverse_interface_capacitance_m2_per_F": null, "added_oxide_thickness_A": null, "notes_on_the_results": {"warnings": ["The gate stack's results may be inaccurate because the permittivity varies by 2.1% near the middle of the film. Use a thicker film of one material."]}}, "bulk_crystal": {"method": "The dielectric response of the film's bulk crystal in r²SCAN+rVV10, along the film's normal, at 0 K and in a fixed cell", "program": "our DFT code", "known_error": "Against measurements, the electronic value was 5% too high on average (41 crystals). The static one was a median of 5% off (43), but up to 60% too high where a mode is soft, and over three times too high in rutile.", "why_null": "The crystal has an unstable mode at 0 K, and so no static permittivity.", "pressure_at_this_lattice_GPa": -0.1, "static_permittivity": null, "electronic_permittivity": 2.49}, "structure": {"about": "As relaxed above. The first 56 atoms are the film's.", "cell_in_the_plane_A": [[6.639, 0.0], [0.0, 6.639]], "symbols": "N C N Si N N C C N N Si N N C C N N Si N N C C N N Si N N C C N N Si N N C C N N Si N N C C N N Si N N C C N N Si N C N Fe Fe Fe Fe Fe Fe Fe Fe Fe Fe Fe Fe Fe Fe Fe Fe Fe Fe Fe Fe Fe Fe Fe Fe Fe Fe Fe Fe Fe Fe Fe Fe Fe Fe Fe", "positions_A": "6.66 0.37 36.52; 6.28 1.44 36.24; 5.95 2.64 35.88; 4.76 3.34 35.11; 3.25 2.73 34.80; 4.83 4.95 34.72; 2.30 2.26 34.22; 5.31 5.89 34.14; 1.36 1.77 33.66; 5.67 6.83 33.49; 0.00 1.37 32.79; 5.64 2.75 32.60; 0.51 7.44 31.26; 4.80 3.28 31.90; 1.25 6.53 30.95; 3.92 3.84 31.32; 1.93 5.60 30.61; 3.28 4.77 30.05; 2.84 3.73 28.79; 4.44 5.86 29.50; 2.25 2.74 28.44; 5.36 6.20 28.80; 1.72 1.72 28.06; 6.31 6.53 28.14; 0.46 1.03 27.18; 6.03 2.25 26.70; 1.10 6.89 25.82; 5.00 2.55 26.16; 1.62 5.86 25.46; 3.94 2.89 25.69; 2.09 4.83 25.05; 3.22 3.75 24.42; 2.44 2.67 23.40; 4.43 4.55 23.56; 1.44 2.37 22.79; 4.95 5.58 23.21; 0.48 2.08 22.13; 5.53 6.60 22.90; -0.66 0.95 21.61; 4.62 1.75 21.02; -0.03 6.64 20.36; 4.05 2.73 20.61; 0.93 6.16 19.81; 3.41 3.69 20.25; 1.87 5.71 19.20; 2.82 4.38 18.81; 1.87 3.21 18.03; 4.10 4.85 17.82; 1.47 2.40 17.24; 4.95 5.65 17.51; 1.06 1.65 16.37; 5.83 6.42 17.20; 0.20 6.86 15.86; 1.54 5.72 15.80; 1.68 4.64 15.05; 2.55 3.67 14.99; 0.08 4.92 6.00; 6.06 2.93 7.36; 0.08 4.92 8.73; 6.06 2.93 10.10; 0.08 4.92 11.46; 6.11 2.90 12.81; -0.06 4.96 14.15; 1.41 2.26 6.00; 0.74 0.27 7.36; 1.41 2.26 8.73; 0.75 0.28 10.10; 1.42 2.28 11.47; 0.72 0.31 12.83; 1.51 2.18 14.26; 4.06 3.59 6.00; 3.40 1.60 7.36; 4.06 3.59 8.73; 3.40 1.60 10.09; 4.06 3.58 11.47; 3.41 1.58 12.80; 4.24 3.49 14.15; 5.39 0.94 6.00; 4.73 5.58 7.36; 5.39 0.94 8.73; 4.72 5.58 10.10; 5.39 0.93 11.44; 4.70 5.57 12.81; 5.39 0.90 14.09; 2.74 6.25 6.00; 2.07 4.26 7.36; 2.74 6.25 8.73; 2.07 4.26 10.11; 2.72 6.24 11.47; 2.07 4.27 12.87; 2.73 6.37 14.18"}, "notes_on_the_results": {"warnings": ["In the film's middle, bonds have changed by 0.01 Å rms and the spacing by −14.7%. So it is no longer quite the named crystal."]}, "run_times": ["structure search with the learned potential PET-MAD and D3 (91 atoms): 285 s on 16 vCPUs (AMD EPYC).", "r²SCAN+rVV10 relaxation of the stack in our DFT code (91 atoms): 4,093 s on 16 vCPUs (Intel Xeon).", "r²SCAN+rVV10 gating of the stack with frozen ions in our DFT code (91 atoms): 492 s on 32 vCPUs (AMD EPYC).", "r²SCAN+rVV10 gating of the stack with relaxed ions in our DFT code (91 atoms): 1,804 s on 60 vCPUs (AMD EPYC).", "r²SCAN+rVV10 dielectric response of the bulk crystal in our DFT code (14 atoms): 50 s on 16 vCPUs (AMD EPYC)."]}